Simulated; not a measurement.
{"formula": "Hf6CoBi2", "space_group": "P-62m", "property": "phonon spectrum", "method": {"name": "harmonic phonons by finite displacements in r²SCAN", "program": "The DFT code for the forces and phonopy 4.13 for the interpolation, with our own scripts for the force constants and sums", "known_error": "In our tests on crystals that r²SCAN makes metals without moments, the entropy at 298 K was typically 2% from the measured one and at worst 13% too low (13 crystals), the highest optical frequency at Γ, without any longitudinal shift, typically 4% and at worst 14% (14), and the zone's boundary wasn't tested."}, "notes": ["The force constants are from frozen waves at 6 distinct wavevectors, on a superlattice that is at least 14 Å across.", "The electrons are smeared by 0.15 eV, which weakens any anomaly that comes from the Fermi surface.", "The sums over the modes are given whether or not the crystal survives to each temperature, and leave out anharmonicity, thermal expansion and the electrons' part.", "The k-points can move a metal's low modes far: in our tests a denser mesh raised one by half in one metal, and made a large imaginary one real in another.", "An instability that the Fermi surface causes between the calculated wavevectors could be missed, as could a weak one to a uniform strain.", "The Debye temperature is that of a Debye spectrum with the same mean frequency, and can lie far from the usual one, which rests on the sound waves.", "The dispersion's lines are in the reciprocal axes of the conventional cell, and run from Γ up to the wave that doubles the primitive cell. A point with * is interpolated, which is least sure for the lowest branches, and can make a real mode imaginary.", "The vibrations are calculated without spin–orbit coupling, which can shift them with such heavy atoms."], "values": {"has_imaginary_modes": false, "highest_frequency_cm-1": 212, "optical_frequencies_at_gamma_cm-1": [67, 67, 85, 90, 90, 96, 98, 102, 102, 105, 122, 122, 124, 124, 136, 146, 153, 153, 154, 154, 156, 194, 194, 199], "frequencies_at_zone_boundary_cm-1": {"A": [32, 32, 60, 64, 69, 69, 77, 93, 93, 105, 105, 110, 121, 121, 121, 123, 123, 129, 135, 135, 136, 136, 138, 156, 156, 158, 209], "L": [35, 38, 42, 55, 60, 83, 84, 88, 89, 103, 107, 112, 113, 113, 121, 121, 122, 138, 138, 139, 140, 142, 149, 149, 153, 156, 212], "M": [45, 53, 56, 60, 70, 82, 82, 84, 92, 94, 95, 98, 99, 112, 127, 131, 133, 134, 135, 140, 150, 158, 162, 162, 192, 197, 201]}, "dispersion_cm-1": {"(ζ, 0, 0)": {"ζ = 0": [0, 0, 0, 67, 67, 85, 90, 90, 96, 98, 102, 102, 105, 122, 122, 124, 124, 136, 146, 153, 153, 154, 154, 156, 194, 194, 199], "ζ = 1/4*": [25, 30, 46, 65, 69, 78, 87, 92, 93, 95, 95, 99, 109, 117, 125, 128, 128, 139, 140, 144, 148, 155, 160, 162, 193, 195, 200], "ζ = 1/2": [45, 53, 56, 60, 70, 82, 82, 84, 92, 94, 95, 98, 99, 112, 127, 131, 133, 134, 135, 140, 150, 158, 162, 162, 192, 197, 201]}, "(ζ, ζ, 0)": {"ζ = 0": [0, 0, 0, 67, 67, 85, 90, 90, 96, 98, 102, 102, 105, 122, 122, 124, 124, 136, 146, 153, 153, 154, 154, 156, 194, 194, 199], "ζ = 1/3*": [55, 55, 58, 62, 68, 68, 84, 89, 89, 95, 95, 104, 104, 111, 117, 129, 134, 134, 137, 137, 157, 157, 161, 162, 195, 195, 201], "ζ = 1/2": [45, 53, 56, 60, 70, 82, 82, 84, 92, 94, 95, 98, 99, 112, 127, 131, 133, 134, 135, 140, 150, 158, 162, 162, 192, 197, 201]}, "(0, 0, ζ)": {"ζ = 0": [0, 0, 0, 67, 67, 85, 90, 90, 96, 98, 102, 102, 105, 122, 122, 124, 124, 136, 146, 153, 153, 154, 154, 156, 194, 194, 199], "ζ = 1/4": [55, 55, 60, 66, 66, 77, 81, 88, 88, 98, 98, 117, 117, 118, 123, 129, 129, 140, 143, 146, 146, 147, 159, 159, 180, 180, 210], "ζ = 1/2": [32, 32, 60, 64, 69, 69, 77, 93, 93, 105, 105, 110, 121, 121, 121, 123, 123, 129, 135, 135, 136, 136, 138, 156, 156, 158, 209]}}, "density_of_states": {"bin_width_cm-1": 20, "percent_of_modes": [0, 2, 7, 13, 15, 16, 17, 19, 3, 3, 4]}, "mean_frequency_cm-1": 116, "mean_frequency_by_element_cm-1": {"Hf": 109, "Co": 165, "Bi": 111}, "debye_temperature_of_the_mean_frequency_K": 222, "widest_gap_cm-1": 0, "zero_point_energy_meV_per_atom": 21.5, "vibrational_free_energy_meV_per_atom": {"50 K": 21, "100 K": 14, "200 K": -12, "298 K": -50, "600 K": -210, "1000 K": -483}, "vibrational_entropy_J_per_K_mol_atoms": {"50 K": 6.1, "100 K": 17.1, "200 K": 32.2, "298 K": 41.8, "600 K": 58.9, "1000 K": 71.6}, "isochoric_heat_capacity_J_per_K_mol_atoms": {"50 K": 11.4, "100 K": 19.6, "200 K": 23.4, "298 K": 24.2, "600 K": 24.8, "1000 K": 24.9}, "isochoric_specific_heat_at_298_K_J_per_g_K": 0.141, "mean_on_site_force_constant_N_per_m": {"Hf": 139, "Co": 102, "Bi": 167}, "rms_displacement_along_one_axis_at_298_K_Å": {"Hf": 0.076, "Co": 0.095, "Bi": 0.069}, "rms_displacement_along_one_axis_at_0_K_Å": {"Hf": 0.032, "Co": 0.045, "Bi": 0.029}, "rms_displacement_by_axis_at_298_K_Å": {"Hf": {"c": 0.086, "perpendicular to c": 0.071}, "Co": {"c": 0.094, "perpendicular to c": 0.096}, "Bi": {"c": 0.067, "perpendicular to c": 0.07}}}, "structure": {"cell": {"a": 7.805, "c": 3.621}, "sites": [["Hf", "3f", 0.3886, 0, 0], ["Hf", "3g", 0.7661, 0, 0.5], ["Co", "1a", 0, 0, 0], ["Bi", "2d", "1/3", "2/3", 0.5]], "relaxed_in": "r²SCAN", "starting_structure": "a calculated one from the Materials Project"}, "ground_state": {"method": "r²SCAN", "program": "dft", "energy_above_hull_meV_per_atom": 0, "magnetic_order": "none"}, "notes_on_the_results": {"notes": ["The zone's boundary is listed only where a wave doubles the cell. The softest mode there has 84% of its kinetic energy on Hf and 16% on Co. Co moves furthest.", "The spectrum has no gap wider than 6 cm⁻¹."]}, "run_times": {"this_property": ["r²SCAN single point (9 atoms, 768 k-points): 68 s on 4 vCPUs (AMD EPYC).", "r²SCAN single point, 39 runs: from 67 s (9 atoms, 768 k-points) to 11 min (36 atoms, 192 k-points) on 16 vCPUs, summing to 2.7 h.", "phonopy, phonon spectrum and thermal properties from given force constants (9 atoms): 1 s on 4 vCPUs (Intel Xeon).", "phonopy, phonon density of states from given force constants (9 atoms): 1 s on 4 vCPUs (Intel Xeon).", "phonopy, phonon dispersion from given force constants (9 atoms): 1 s on 4 vCPUs (Intel Xeon).", "Together these used 43 vCPU-hours."]}}